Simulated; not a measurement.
{"formula": "K3Yb(SO4)3", "space_group": "Cc", "property": "Bader charges", "method": {"name": "r²SCAN, with Bader's analysis of the density", "program": "our DFT code", "known_error": "In our tests on over 100 crystals, our DFT code's and VASP's mean charges of an element differed by 0.01 e in the median, and by about 0.3 e at most, in perchlorates, where our DFT code's match a calculation with all the electrons."}, "notes": ["A Bader charge is not an oxidation state: in a salt it's usually smaller, and in an alloy it also counts how the atoms share the space.", "Our own script averages the atoms' charges, and gives any maximum of the density on a bond between two like atoms of a non-metal or metalloid to those atoms.", "The values leave out spin–orbit coupling.", "The remaining notes are on the crystal's structure and ground state.", "r²SCAN binds trivalent Yb too weakly, by about 0.6 eV for each Yb atom beyond its usual error, and divalent YbCl₂ by 0.4, in our tests against measurement. It also puts Yb's filled 4f levels too high, which narrows the gap of a compound of divalent Yb or closes it.", "Beside the open 4f shell of trivalent Ce, Eu or Yb, the gap in r²SCAN usually opens at the 4f levels, and was 4 to 8 times too narrow in our tests on five oxides.", "With spin–orbit coupling a gap in r²SCAN is usually too narrow, so it needn't be nearer the real one than the gap without.", "r²SCAN can choose the wrong magnetic order, or give one to a crystal that really has none."], "caution": "The crystal's structure or ground state is in some doubt; see the notes after the results.", "structure": {"cell": {"a": 10.318, "b": 14.966, "c": 9.028, "beta": 124.23}, "sites": [["K", "4a", 0, 0.018, 0], ["K", "4a", 0.0975, 0.4363, 0.9063], ["K", "4a", 0.139, 0.2444, 0.2454], ["Yb", "4a", 0.3298, 0.1584, 0.8912], ["S", "4a", 0.2453, 0.357, 0.6268], ["S", "4a", 0.3202, 0.0603, 0.5216], ["S", "4a", 0.4927, 0.31, 0.2406], ["O", "4a", 0.0662, 0.1461, 0.6567], ["O", "4a", 0.0808, 0.3335, 0.4787], ["O", "4a", 0.1222, 0.1918, 0.9359], ["O", "4a", 0.1588, 0.0622, 0.3628], ["O", "4a", 0.247, 0.4436, 0.7036], ["O", "4a", 0.3051, 0.2874, 0.7695], ["O", "4a", 0.322, 0.0681, 0.6872], ["O", "4a", 0.3399, 0.3561, 0.5524], ["O", "4a", 0.357, 0.3598, 0.2062], ["O", "4a", 0.3918, 0.0296, 0.0367], ["O", "4a", 0.4162, 0.1303, 0.5155], ["O", "4a", 0.4482, 0.2166, 0.175]], "relaxed_in": "r²SCAN", "starting_structure": "a calculated one from the Materials Project"}, "values": {"mean_charges_e": {"K": 0.9, "Yb": 2.28, "S": 4.08, "O": -1.44}, "mean_basin_volumes_Å3": {"K": 20.3, "Yb": 12.2, "S": 3.5, "O": 16.8}}, "ground_state": {"method": "r²SCAN", "program": "our DFT code", "energy_above_hull_meV_per_atom": 0, "magnetic_order": "ferromagnetic", "kind_of_order_is_decided_in_this_method": false}, "notes_on_the_results": {"notes": ["The remaining notes are on the crystal's structure and ground state.", "Learned potentials relaxed some other structures of this formula and put them higher, and DFT didn't calculate them, so one may still be lower.", "The magnetic order is undecided, since the lowest states are too close to rank with confidence.", "The ground state's band edges weren't searched for again with spin–orbit coupling, so its gap with that may be too wide."]}, "run_times": {"this_property": ["Our DFT code, r²SCAN single point with Bader charges (38 atoms, 4×4×4 k-mesh, spin-polarised): 6.5 min on 16 vCPUs (AMD EPYC)."]}}